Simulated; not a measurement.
{"formula": "GaAlAs2", "space_group": "P-4m2", "property": "a dopant's or impurity's charge states, levels and formation energy", "of": {"defect": "interstitial Mn"}, "series": ["Guests between the atoms in GaAlAs2 (P-4m2)", "Mn between the atoms in different crystals"], "results": {"r²SCAN": {"method": {"name": "r²SCAN supercell at one k-point, searched from several starting structures in PBEsol, with more supplied afterwards, corrected for its size, and set against HSE06's band edges, with the energies of the states that are stable or nearly so from a larger supercell of 96 atoms at four k-points", "program": "VASP 6.6.1 for the supercells and the alignment of the band edges, and our DFT code for the host's permittivities, gap in HSE06 and competing phases, with our own scripts for the search, the relaxations and the size correction", "known_error": "As it's run here, against 10 measured levels of interstitials (all in Si or Ge), this method was 0.08 eV off on average, or 7% of the gap (18% at worst), where guessing mid-gap is 27% off. Any that it didn't find in the gap (2) count as at its edge. That passed our mark. The tests of the method as it's run here weren't blind: the calculation, and our rules for which values count, were refined after results on those cases had been seen, though nothing was fitted to them. Formation energies were checked only for 8 interstitial 3d metals in Si, and were 0.43 eV (16%) from measured ones on average, and mostly too low.", "formation_energies": "They are VASP's, all lowered by 0.02 eV, which is our DFT code's difference from it on single points at a charge of +2, each with its own elements. That is because VASP's PAW files here are lighter."}, "values": {"host_band_gap_in_HSE06_eV": 1.85, "stable_charges": [2, 1, 0, -1], "transition_levels": [{"charges": "+2/+1", "above_valence_band_eV": 1.06, "below_conduction_band_eV": 0.78}, {"charges": "+1/0", "above_valence_band_eV": 1.28, "below_conduction_band_eV": 0.56}, {"charges": "0/-1", "above_valence_band_eV": 1.84, "below_conduction_band_eV": 0.01}], "formation_energy_with_fermi_level_at_valence_band_top_eV": {"+2": 0.19, "0": 2.54, "-1": 4.38}, "formation_energy_with_fermi_level_in_mid_gap_eV": 2.04, "growth_for_these_energies": {"favours_the_defect": "most", "chemical_potentials_from_elements_at_0_K_eV": {"Mn": -0.4}, "in_equilibrium_with": ["solid MnGa from the Materials Project", "solid GaAs from the Materials Project", "solid Mn₃As₂ from our own calculations"]}, "unpaired_electrons": {"+2": 5, "+1": 4, "0": 5, "-1": 4}, "capture_of_a_carrier": {"check_of_the_relaxation_energy": {"method": "r²SCAN in VASP, on its own structures, corrected for each cell's size", "in_the_first_supercell_at_one_k_point_eV": 0.6, "in_96_atoms_with_four_k_points_eV": 0.63}, "charge_before": 1, "captures": "hole", "zero_phonon_line_eV": 1.07, "relaxation_energy_eV": 0.6, "mean_phonon_energy_meV": 22, "huang_rhys_factor": 27.6, "classical_barrier_to_nonradiative_capture_eV": 0.09, "emission_peak_if_radiative_eV": 0.46, "emission_width_at_300_K_eV": 0.43}}, "bader_charges": {"method": "Bader's partition of r²SCAN's density in our DFT code, on VASP's structures and spins, in units of e. They are usually much smaller than formal charges.", "by_the_cell's_charge": {"+2": {"guest": 0.93, "nearest_neighbours": [{"element": "Ga", "count": 4, "mean_charge": 0.76, "in_the_perfect_crystal": 0.78}, {"element": "Al", "count": 2, "mean_charge": 2.09, "in_the_perfect_crystal": 2.11}, {"element": "As", "count": 4, "mean_charge": -1.42, "in_the_perfect_crystal": -1.45}]}, "+1": {"guest": 0.75, "nearest_neighbours": [{"element": "Ga", "count": 1, "mean_charge": 0.59, "in_the_perfect_crystal": 0.78}, {"element": "As", "count": 4, "mean_charge": -1.47, "in_the_perfect_crystal": -1.45}]}, "0": {"guest": 0.89, "nearest_neighbours": [{"element": "Ga", "count": 1, "mean_charge": 0.2, "in_the_perfect_crystal": 0.78}, {"element": "As", "count": 4, "mean_charge": -1.55, "in_the_perfect_crystal": -1.45}]}, "−1": {"guest": 0.73, "nearest_neighbours": [{"element": "Ga", "count": 1, "mean_charge": 0.02, "in_the_perfect_crystal": 0.78}, {"element": "As", "count": 4, "mean_charge": -1.56, "in_the_perfect_crystal": -1.45}]}}}, "second_code": {"method": "Our DFT code repeated the stable states in r²SCAN as single points on VASP's structures and spins, with its own PAW files and its own energies of the elements. It then searched each for a lower electronic state, with the spin free and the atoms held. The structures, the band edges, any change in a larger supercell and any hydrogen-like estimate are taken from the first calculation, so those aren't checked.", "levels_above_valence_band": {"(+2/+1)": {"VASP_eV": 1.06, "dft_eV": 1.07, "difference_as_percent_of_the_gap": 0.2}, "(+1/0)": {"VASP_eV": 1.28, "dft_eV": 1.31, "difference_as_percent_of_the_gap": 1.5}, "(0/−1)": {"VASP_eV": 1.84, "dft_eV": 1.83, "difference_as_percent_of_the_gap": -0.2}}, "formation_energy_from_the_elements_in_mid_gap": {"VASP_eV": 1.66, "dft_eV": 1.64, "difference_as_percent": -1.1}, "search_by_charge": {"+2": "It found no state more than 0.05 eV lower.", "+1": "It found no state more than 0.05 eV lower.", "0": "It found no state more than 0.05 eV lower.", "−1": "It found no state more than 0.05 eV lower."}}}, "HSE06": {"method": {"name": "HSE06 supercell at one k-point, with the atoms relaxed from where r²SCAN left them after a search in PBEsol, and from the structures that were supplied afterwards, and corrected for its size, with r²SCAN's changes of energy in a larger supercell of 96 atoms at four k-points", "program": "Our DFT code, after the semilocal runs in VASP 6.6.1, with our own scripts for the search, the relaxations and the size correction", "known_error": "As it's run here, against 9 measured levels of interstitials (all in Si or Ge), this method was 0.13 eV off on average, or 12% of the gap (28% at worst), where guessing mid-gap is 26% off. Any that it didn't find in the gap (2) count as at its edge. That missed our pass mark, since it lacked over a fifth of the levels. It gave no value for 1 more. The tests of the method as it's run here weren't blind: the calculation, and our rules for which values count, were refined after results on those cases had been seen, though nothing was fitted to them."}, "values": {"host_band_gap_eV": 1.85, "stable_charges": [2, 0], "further_charges_may_be_stable": true, "transition_levels": [{"charges": "+2/0", "above_valence_band_eV": 1.19, "below_conduction_band_eV": 0.65}]}}, "DD-RSH-CAM": {"method": {"name": "DD-RSH-CAM supercell at one k-point, with the atoms relaxed from where r²SCAN left them after a search in PBEsol, and also from where the other hybrid did, and from the structures that were supplied afterwards, and corrected for its size, with r²SCAN's changes of energy in a larger supercell of 96 atoms at four k-points", "program": "Our DFT code, after the semilocal runs in VASP 6.6.1, with our own scripts for the search, the relaxations and the size correction", "known_error": "As it's run here, against 9 measured levels of interstitials (all in Si or Ge), this method was 0.23 eV off on average, or 20% of the gap (54% at worst), and mostly too high, where guessing mid-gap is 26% off. Any that it didn't find in the gap (2) count as at its edge. That missed our pass mark, since it lacked over a fifth of the levels. It gave no value for 1 more. The tests of the method as it's run here weren't blind: the calculation, and our rules for which values count, were refined after results on those cases had been seen, though nothing was fitted to them."}, "values": {"host_band_gap_eV": 2.01, "stable_charges": [2, 0], "transition_levels": [{"charges": "+2/0", "above_valence_band_eV": 1.25, "below_conduction_band_eV": 0.77}]}}}, "formation_energy_from_the_elements_in_mid_gap": {"about": "The guest comes from its element at 0 K, and any atom that it replaces returns to its own, so no compound limits their chemical potentials. The Fermi level is in the middle of HSE06's gap, and each method has its own lowest charge there. The elements have r²SCAN's structures and magnetic orders in each method, but for weak moments and moves worth under 0.05 eV, and any change that r²SCAN found in a larger supercell is added in each. Unless it's noted otherwise, the r²SCAN and rev-vdW-DF2 values are VASP's, shifted by our DFT code's difference from it on single points in r²SCAN. The HSE06 value comes from the same code and supercells as its levels, with no dispersion forces. The rev-vdW-DF2 value comes from single points in VASP on r²SCAN's structures and spins, at each charge within 0.5 eV of the lowest in r²SCAN. HSE06's and rev-vdW-DF2's formation energies haven't been checked against measurements. The charge in mid-gap is +2 in r²SCAN, +2 in HSE06, +1 in rev-vdW-DF2. HSE06's value rests on elemental Mn, and a hybrid is poorly suited to a magnetic metal.", "r²SCAN": {"program": "VASP, shifted towards our DFT code", "charge": 2, "energy_eV": 1.64}, "HSE06": {"program": "our DFT code", "charge": 2, "energy_eV": 1.11, "by_charge_with_fermi_level_at_valence_band_top_eV": {"+2": -0.73, "0": 1.65}}, "rev-vdW-DF2": {"program": "VASP, shifted towards our DFT code", "charge": 1, "energy_eV": 2.19}, "agreement": {"on_the_sign": "they agree", "spread_eV": 1.08, "spread_as_percent_of_the_mean_size": 66}}, "explaining_quantities": {"about": "These are for the first supercell, and the charges that came out stable, except those whose energy is only an estimate. Each functional relaxes from the last one's structure, and stops once it's predicted to gain under 8 meV more (16 in r²SCAN, after its first step), so distances may be a few hundredths of an Å off its own minimum, or still the last one's. One k-point can split bonds that should be equal, by as much as 6% for a soft centre in a narrow gap, and so a splitting of that size doesn't show a real distortion. A guest's move off its site may be false too. Orbitals are Kohn–Sham ones at the supercell's one k-point, which misses the band edges, and count from that functional's own valence-band top with no correction for the cell's charge, so they aren't transition levels. The nearest atoms needn't all be bonded.", "host_band_edges_on_r²SCAN's_structure_with_the_mean_potentials_aligned": {"r²SCAN": {"valence_band_top_eV": 0.0, "conduction_band_bottom_eV": 1.45}, "HSE06": {"valence_band_top_eV": -0.2, "conduction_band_bottom_eV": 1.65}}, "host_static_permittivity_in_r²SCAN_principal_values": [11.8, 11.8, 11.8], "r²SCAN": {"moments_and_shares": "within VASP's atomic spheres", "by_charge": {"+2": {"nearest_atoms_Å": {"As": [2.5, 2.5, 2.51, 2.53], "Ga": [2.93, 2.93, 2.94, 2.95], "Al": [2.94, 2.95]}, "largest_move_of_a_host_atom_Å": 0.11, "the_cell's_moment_μB": 5, "moment_on_the_guest_μB": 4.08, "highest_filled_orbital": {"eV": -0.18, "percent_on_the_guest": 5}, "lowest_empty_orbital": {"eV": 1.4, "percent_on_the_guest": 68}}, "+1": {"nearest_atoms_Å": {"As": [2.43, 2.45, 2.68, 2.7], "Ga": [2.44, 2.97, 3.02], "Al": [2.98, 3.01]}, "largest_move_of_a_host_atom_Å": 0.27, "the_cell's_moment_μB": 4, "moment_on_the_guest_μB": 3.71, "highest_filled_orbital": {"eV": 0.75, "percent_on_the_guest": 49}, "lowest_empty_orbital": {"eV": 1.74, "percent_on_the_guest": 58}}, "0": {"nearest_atoms_Å": {"As": [2.44, 2.58, 2.59, 2.61], "Ga": [2.49]}, "largest_move_of_a_host_atom_Å": 2.33, "the_cell's_moment_μB": 5, "moment_on_the_guest_μB": 4.14, "highest_filled_orbital": {"eV": 0.43, "percent_on_the_guest": 13}, "lowest_empty_orbital": {"eV": 1.62, "percent_on_the_guest": 43}}, "-1": {"no_atom_moved_in_this_functional": true, "nearest_atoms_Å": {"As": [2.39, 2.62, 2.62, 2.64], "Ga": [2.4]}, "largest_move_of_a_host_atom_Å": 2.05, "the_cell's_moment_μB": 4, "moment_on_the_guest_μB": 3.83, "highest_filled_orbital": {"eV": 1.37, "percent_on_the_guest": 47}, "lowest_empty_orbital": {"eV": 2.05, "percent_on_the_guest": 34}}}}, "HSE06": {"moments_and_shares": "Hirshfeld's and Voronoi's, in our DFT code", "by_charge": {"+2": {"nearest_atoms_Å": {"As": [2.51, 2.52, 2.52, 2.53], "Ga": [2.94, 2.94, 2.95, 2.95], "Al": [2.94, 2.95]}, "largest_move_of_a_host_atom_Å": 0.11, "the_cell's_moment_μB": 5, "moment_on_the_guest_μB": 4.23, "highest_filled_orbital": {"eV": -0.24, "percent_on_the_guest": 2}, "lowest_empty_orbital": {"eV": 1.99, "percent_on_the_guest": 26}}, "0": {"nearest_atoms_Å": {"As": [2.45, 2.6, 2.61, 2.63], "Ga": [2.52]}, "largest_move_of_a_host_atom_Å": 2.34, "the_cell's_moment_μB": 5, "moment_on_the_guest_μB": 4.4, "highest_filled_orbital": {"eV": 0.45, "percent_on_the_guest": 5}, "lowest_empty_orbital": {"eV": 2.13, "percent_on_the_guest": 17}}}}, "DD-RSH-CAM": {"moments_and_shares": "Hirshfeld's and Voronoi's, in our DFT code", "by_charge": {"+2": {"nearest_atoms_Å": {"As": [2.54, 2.54, 2.54, 2.55], "Ga": [2.94, 2.95, 2.95, 2.95], "Al": [2.95, 2.95]}, "largest_move_of_a_host_atom_Å": 0.12, "the_cell's_moment_μB": 5, "moment_on_the_guest_μB": 4.45, "highest_filled_orbital": {"eV": -0.25, "percent_on_the_guest": 1}, "lowest_empty_orbital": {"eV": 2.22, "percent_on_the_guest": 10}}, "0": {"nearest_atoms_Å": {"As": [2.47, 2.65, 2.66, 2.68], "Ga": [2.61]}, "largest_move_of_a_host_atom_Å": 2.33, "the_cell's_moment_μB": 5, "moment_on_the_guest_μB": 4.64, "highest_filled_orbital": {"eV": 0.45, "percent_on_the_guest": 3}, "lowest_empty_orbital": {"eV": 2.33, "percent_on_the_guest": 7}}}}}, "structure": {"host": {"relaxed_in": "r²SCAN", "relaxed_by": "our DFT code", "cell": {"a": 4.014, "c": 5.669}, "sites": [["Ga", "1a", 0, 0, 0], ["Al", "1c", 0.5, 0.5, 0.5], ["As", "2g", 0, 0.5, 0.2507]], "starting_structure": "an ordered model of a disordered alloy, made by putting other elements into a structure from the Materials Project or the Crystallography Open Database and relaxing it with the learned potential PET-OMat"}, "defect_in_r²SCAN": {"supercell_vectors_Å": [[-4.014, -8.028, -5.669], [4.014, -8.028, 5.669], [-8.028, 4.014, 5.669]], "the_16_nearest_atoms_from_the_guest_by_charge_Å": {"+2": [["As", -2.03, -0.01, 1.47], ["As", 0.02, 2.04, -1.45], ["As", 0.02, -2.05, -1.45], ["As", 2.06, -0.01, 1.47], ["Ga", -2.06, 2.08, 0.01], ["Ga", -2.06, -2.09, 0.02], ["Al", 0.02, -0.01, -2.94], ["Ga", 2.1, 2.06, 0.0], ["Al", 0.02, -0.01, 2.95], ["Ga", 2.1, -2.08, 0.01], ["As", -4.02, 2.0, -1.43], ["As", -2.01, -0.01, -4.26], ["As", -4.01, -2.01, -1.43], ["As", -1.99, 4.03, 1.45], ["As", 2.01, 4.03, 1.43], ["As", 2.05, -0.01, -4.26]], "+1": [["As", 0.48, -1.78, -1.59], ["Ga", -1.72, -1.73, 0.05], ["As", -1.76, 0.51, 1.62], ["As", 0.27, 2.26, -1.41], ["As", 2.28, 0.31, 1.42], ["Ga", 2.4, -1.75, -0.02], ["Al", 0.37, 0.27, -2.94], ["Al", 0.3, 0.4, 2.96], ["Ga", -1.77, 2.44, 0.09], ["Ga", 2.33, 2.35, -0.01], ["As", -3.7, -1.67, -1.39], ["As", -1.69, -3.69, 1.48], ["As", -1.71, 0.29, -4.23], ["As", 0.34, -1.65, 4.27], ["As", -3.7, 2.35, -1.4], ["As", 2.3, -3.73, 1.43]], "0": [["As", -1.99, 0.02, -1.42], ["Ga", 2.07, 0.02, 1.38], ["As", 0.15, 2.07, 1.54], ["As", 0.14, -2.06, 1.56], ["As", 2.21, 0.04, -1.38], ["Al", -1.91, -1.96, -2.77], ["Ga", -3.9, 0.01, 0.06], ["Al", -1.91, 2.01, -2.77], ["Al", -1.85, 2.01, 2.91], ["Ga", 0.16, -3.99, 0.11], ["Al", -1.86, -2.0, 2.95], ["Al", 2.16, -1.98, -2.75], ["Ga", 0.14, 4.03, 0.1], ["Al", 2.15, 2.05, -2.75], ["Al", 2.13, -2.1, 3.02], ["Al", 2.13, 2.13, 3.02]], "-1": [["As", -1.94, 0.02, -1.4], ["Ga", 1.99, 0.03, 1.35], ["As", 0.29, -2.04, 1.62], ["As", 0.27, 2.06, 1.6], ["As", 2.32, 0.04, -1.27], ["Ga", -3.76, 0.01, 0.18], ["Al", -1.75, -2.0, -2.68], ["Al", -1.74, 2.05, -2.67], ["Ga", 0.31, -3.99, 0.17], ["Al", -1.68, -2.0, 3.04], ["Al", -1.69, 2.03, 3.02], ["Al", 2.32, -1.97, -2.64], ["Ga", 0.28, 4.02, 0.18], ["Al", 2.31, 2.04, -2.64], ["Al", 2.32, -1.99, 3.06], ["Al", 2.32, 2.04, 3.05]]}}}, "notes": {"on all the methods": ["Charges from +5 to −3 were calculated, in a supercell of 48 atoms whose images lie 10.6 Å apart. There, at one mean-value k-point, away from Γ, VASP relaxed 187 defect structures with PBEsol, and then, with r²SCAN, the best at each charge that the defect held. A relaxation stops, often at its first step in the second functional, once it is predicted to gain under 4 meV more in the first or 8 meV in the second (16 after its first step), and that gain is counted. One that runs out of steps may have up to 50 meV left. The size correction (after Kumagai and Oba) uses a static permittivity of 11.8. Of the structures in PBEsol, 96 began from random places, at charges of +2, +1, 0 and −1. An earlier best structure at each such charge was also relaxed further in PBEsol, towards a tolerance of 0.2 meV. Where PBEsol left other forms near the best there, the lowest few were relaxed in r²SCAN too. Last, six in PBEsol began from the best structure of a nearby charge. That stage, with its finds carried to nearby charges, lowered the first supercell's own state by 0.16 eV at +1, 0.07 eV at 0 and 0.05 eV at −1. Since the first supercell's size can decide between close structures, one more of them, at a charge of +2, was relaxed in r²SCAN in a larger one too. No clearly lower state came of that. After all that, two more structures were supplied, since other runs of ours suggested a lower state or a further stable charge. At 0 and −1 there were two that we had reached by relaxations, at this charge or others, from a starting structure with the guest in a host atom's place and that atom beside it. Each was relaxed in r²SCAN in the first supercell and, if it was sound there, in the larger one, which decides. That lowered r²SCAN's own state by 0.35 eV at 0 and 0.68 eV at −1. Each form that we had reached so was also tried in PBEsol at any nearby charge where it seemed promising, and only the best were supplied.", "But for what was supplied, only its likeliest places and some random ones were calculated, so a lower one may have been missed.", "A guest that takes a host atom's site, and leaves that atom between the others, can count as this defect too, but the search often misses such forms. The values aren't compared with those of the two as separate defects, which may cost less.", "Only the nearest neighbours are listed, so longer bonds may be left out.", "Every value leaves out spin–orbit coupling, which in r²SCAN narrows the host's gap by 0.10 eV (7%).", "The host was relaxed with its symmetry kept. On a coarser k-mesh that both codes took, VASP's gap with the supercell's PAW files differs from our DFT code's in HSE06 by −0.003 eV (−0.2%), and in DD-RSH-CAM by −0.003 eV (−0.2%).", "DD-RSH-CAM's share of exact exchange comes from the electronic permittivity in r²SCAN, and wasn't made self-consistent. Fitted to the screening in the random-phase approximation on r²SCAN's bands, its inverse range is 1.20 Å⁻¹.", "The search can still miss a lower structure. In 91 settled defects of a random sample, twelve further random starting structures at each charge that they held lowered the least energy at some Fermi level by over 0.1 eV in 11, in r²SCAN's first supercell. The median of those falls was 0.4 eV (17% of the gap), and the largest 1.9 eV. Counting unstable charges too, 27 of 424 states fell by over 0.1 eV. This record's search had one more round than was tested there, and how often that still misses a structure wasn't measured.", "At a charge of +1, 0 and −1, the search's last stage replaced its earlier state, for a gain of under 0.5 eV. That earlier state could still be the lower in a larger supercell or a hybrid.", "To scale any error here, 0.1 eV is 5.4% of this crystal's gap in HSE06. The tests and other runs of ours that the methods' notes cite mostly used earlier builds of the programs."], "on r²SCAN": ["Aligned by the mean electrostatic potential, HSE06's valence-band top lies 0.20 eV below r²SCAN's, and its conduction-band bottom 0.19 eV above r²SCAN's, whose gap is 1.45 eV with the supercell's settings. Unless it is said below, a deep level stays put while those edges move, so its depth changes by that edge's shift.", "With r²SCAN, VASP also relaxed the states that are stable or nearly so in a larger supercell, of 96 atoms whose images lie 13.9 Å apart, and corrected them likewise. That changed their energies by −0.02 eV at +2, +0.02 eV at +1, +0.03 eV at 0 and +0.04 eV at −1. In that cell they and the perfect crystal were last relaxed with four k-points in place of one, which by itself changed their energies by up to 0.10 eV. The results include those changes, while the structures and the relaxation that follows a capture are the first cell's. Any other charge takes the change of the nearest one that was repeated. Counting from the valence-band top, the first cell alone gave (+2/+1) at 1.02 eV; (+1/0) at 1.28 eV; (0/−1) at 1.83 eV.", "At a charge of +2, with five unpaired electrons and 93% of the atoms' spin on one Mn, it has 4 As at 2.51 Å, 4 Ga at 2.93 to 2.95 Å and 2 Al at 2.95 Å. At a charge of +1, with four unpaired electrons and 94% of the atoms' spin on one Mn, it has 4 As at 2.43 to 2.70 Å and 1 Ga at 2.44 Å. At a charge of 0, with five unpaired electrons and 93% of the atoms' spin on one Mn, it has 4 As at 2.44 to 2.61 Å and 1 Ga at 2.49 Å, and one Ga atom has moved 2.3 Å away from it. At a charge of −1, with four unpaired electrons and 95% of the atoms' spin on one Mn, it has 4 As at 2.39 to 2.64 Å and 1 Ga at 2.40 Å, and one Ga atom has moved 2.0 Å away from it.", "These energies put the crystal 4 meV per atom above its competing phases of other formulas, which is within the functional's error, so it is taken as level with them, which narrows the chemical potentials' range or fixes them. From its element at 0 K, whatever else that would form, it costs 0.40 eV less.", "At a charge of +1 the defect can capture a hole from the valence-band top, which frees 1.07 eV. The atoms then move, by 5.1 amu^½ Å in mass-weighted distance, and give 0.60 eV to phonons, so the emission peaks at 0.46 eV. Of that relaxation, 0.04 eV is the correction for the cell's size, mostly for the ions' polarisation beyond it. The motion and its forces are only those within the cell. By the forces that set off that motion, the phonons' mean energy is 22 meV, and so the Huang–Rhys factor is 28. That makes the band 0.27 eV wide at half its height in the cold, and 0.43 eV at 300 K. The two states' parabolas cross 0.09 eV up, which is the classical barrier to capture without light. Any error in HSE06's gap passes into these energies. Stiff modes rule the phonons' mean energy, so the Huang–Rhys factor is a lower bound. This isn't the light of a transition within Mn's own d or f shells, which wasn't calculated. In our tests of an earlier version of this method in GaN, emission peaks were 0.15 to 0.9 eV too low, or 4 to 26% of its gap.", "Where Mn has a partly filled d or f shell, its levels are less sure, since r²SCAN misplaces such a shell.", "With the Fermi level at the valence-band top, the formation energy is 7.79 eV at a charge of −2 and 10.99 eV at −3. By these runs those charges are never stable, and in a larger cell the defect may not keep them.", "No formation energy is given at a charge of +5 or +4, where the spin that lay lowest in PBEsol had some of its charge in a band, so that the one that was kept may be an excited state.", "The level (0/−1) lies inside r²SCAN's own conduction band, and would leave the gap if it moved with that edge to HSE06's. The level (0/−1) lies so near the conduction-band bottom that the charge −1 may not be stable. The charge +1 is stable by only 0.11 eV, which is within this method's error, so it may not be stable at all.", "The chemical potentials rest on energies at 0 K in r²SCAN, by our DFT code, of the elements, the host and any competing phases, each relaxed within its symmetry and searched for lower magnetic states in small cells. Those phases were picked from lists of known and predicted crystals by earlier calculations and learned potentials' estimates, so one may have been missed. Unmeasured cells that seem to be only the host with a little of the guest weren't counted.", "At a charge of 0 and −1 it has in effect taken one Ga's site in the first supercell, so the atom without a site is the host's."], "on HSE06": ["Our DFT code then relaxed the perfect cell and 13 of the defect's structures in HSE06, on the same lattice. The perfect cell's atoms hardly moved. The valence-band top and the gap of 1.85 eV are HSE06's by our DFT code for the crystal's own cell, whose atoms were relaxed likewise, but on a k-mesh and with its symmetry kept. That hardly changed the gap.", "At each structure's end our DFT code searched for a lower electronic state, with the net spin free. The atoms were held in that search, so it can miss a state that is lower only once they have moved. At a charge of +5 it found a state 2.06 eV lower, with a net moment of 2.0 μB, which isn't counted, since a carrier is in a band or a wide orbital there, which gains too much by exchange with itself in so small a cell.", "Last, this hybrid relaxed the defect straight from each supplied structure. At 0 and −1 that gave the state that counts, whose gain on relaxing is from there.", "With r²SCAN, VASP also relaxed the states that are stable or nearly so in a larger supercell, of 96 atoms whose images lie 13.9 Å apart, and corrected them likewise. That changed their energies by −0.02 eV at +2, +0.02 eV at +1, +0.03 eV at 0 and +0.04 eV at −1. In that cell they and the perfect crystal were last relaxed with four k-points in place of one, which by itself changed their energies by up to 0.10 eV. HSE06 wasn't run in that cell, and its energies at those charges are given the same changes. Any other charge takes the change of the nearest one that was repeated.", "As the Fermi level rises through the gap, the defect's charge goes from +2 to 0. (+2/0) lies 1.19 eV above the valence-band top and 0.65 eV below the conduction-band bottom. It takes more than one electron at once, but there the charge +1 lies 0.05 eV higher, so near that a negative U isn't shown. No negative state was found to be stable in the gap (though the crossing (0/−1) lies only 0.15 eV inside the conduction band).", "Counting from the valence-band top, the study from r²SCAN's energies, in the same gap, has (+2/+1) at 1.07 eV; (+1/0) at 1.28 eV; (0/−1) at 1.84 eV.", "At a charge of +2, with five unpaired electrons and 85% of the atoms' spin on one Mn, it has 4 As at 2.52 Å, 4 Ga at 2.94 Å and 2 Al at 2.95 Å. At a charge of 0, with five unpaired electrons and 88% of the atoms' spin on one Mn, it has 4 As at 2.45 to 2.63 Å and 1 Ga at 2.52 Å, and one Ga atom has moved 2.3 Å away from it.", "In HSE06 some of the charge is in a band at a charge of +4, so that state is left out.", "The defect's own relaxation in HSE06 gained 0.08 eV at +5, 0.00 eV at +2, 0.01 eV at +1, 0.03 eV at 0, 0.01 eV at −1, 0.03 eV at −2 and 0.04 eV at −3.", "The following capture's numbers are only for information, and aren't settled, since one of its two states isn't counted as stable. At a charge of 0 the defect can capture a hole from the valence-band top, which frees 1.15 eV. The atoms then rearrange, by 25.4 amu^½ Å in mass-weighted distance, and give 0.72 eV to phonons, so the emission peaks at 0.42 eV. An atom moves by 1.5 Å or more, even to the nearest copy of the final structure. Any error in HSE06's gap passes into these energies. So this capture's relaxation may include a step from one well to another, which one pair of parabolas doesn't describe, and no phonon energy, Huang–Rhys factor, barrier or width is given. This capture is at the level (+1/0), 1.15 eV above the valence-band top and 0.70 eV below the conduction-band bottom. That isn't among the levels above, since the state at a charge of +1 misses being stable by 0.05 eV where it comes nearest. In that state, with four unpaired electrons and 92% of the atoms' spin on one Mn, it has 2 Ga at 2.45 to 2.98 Å, 4 As at 2.45 to 2.71 Å and 1 Al at 2.98 Å. The guest has a host atom's site at a charge of 0 but not at +1, so the zero-phonon line and any relaxation energy include that rearrangement, which a capture may not bring about.", "Where Mn has a partly filled d or f shell, its levels are less sure, since its starting structures and spins come mostly from semilocal functionals, and a hybrid too can misplace such a shell.", "At a charge of 0 it has in effect taken one Ga's site in the first supercell, so the atom without a site is the host's."], "on DD-RSH-CAM": ["Our DFT code then relaxed the perfect cell and 14 of the defect's structures in DD-RSH-CAM, on the same lattice. The perfect cell's atoms moved by up to 0.01 Å, which gained 0.01 eV, and the defect's structures were given the same moves beforehand. The valence-band top and the gap of 2.01 eV are DD-RSH-CAM's by our DFT code for the crystal's own cell, whose atoms were relaxed likewise, but on a k-mesh and with its symmetry kept. That narrowed the gap by 0.01 eV. DD-RSH-CAM's share of exact exchange falls from 100% at short range to 10% at long range, which is the inverse of the crystal's electronic permittivity, and is half way between at 0.4 Å.", "At each structure's end our DFT code searched for a lower electronic state, with the net spin free. The atoms were held in that search, so it can miss a state that is lower only once they have moved. At a charge of −3 it found a state 0.10 eV lower, with a net moment of 4.0 μB, which isn't counted, since a carrier is in a band or a wide orbital there, which gains too much by exchange with itself in so small a cell.", "At a charge of 0 the defect was also relaxed from the structure and spin that it has in HSE06, which gave no clearly lower state that it holds tightly. Last, this hybrid relaxed the defect straight from each supplied structure. At 0 that gave the state that counts, whose gain on relaxing is from there. At −1 that came to no usable end.", "With r²SCAN, VASP also relaxed the states that are stable or nearly so in a larger supercell, of 96 atoms whose images lie 13.9 Å apart, and corrected them likewise. That changed their energies by −0.02 eV at +2, +0.02 eV at +1, +0.03 eV at 0 and +0.04 eV at −1. In that cell they and the perfect crystal were last relaxed with four k-points in place of one, which by itself changed their energies by up to 0.10 eV. DD-RSH-CAM wasn't run in that cell, and its energies at those charges are given the same changes. Any other charge takes the change of the nearest one that was repeated.", "As the Fermi level rises through the gap, the defect's charge goes from +2 to 0. (+2/0) lies 1.25 eV above the valence-band top and 0.77 eV below the conduction-band bottom. It takes more than one electron at once (negative U), and there the charge +1 lies 0.39 eV higher. No negative state was found to be stable in the gap.", "Counting from the valence-band top, the study from r²SCAN's energies, in HSE06's gap of 1.8 eV, has (+2/+1) at 1.07 eV; (+1/0) at 1.28 eV; (0/−1) at 1.84 eV. That puts (+2/+1) 0.78 eV, (+1/0) 0.56 eV and (0/−1) 0.01 eV below HSE06's conduction-band bottom.", "At a charge of +2, with five unpaired electrons and 89% of the atoms' spin on one Mn, it has 4 As at 2.54 Å, 4 Ga at 2.95 Å and 2 Al at 2.95 Å. At a charge of 0, with five unpaired electrons and 93% of the atoms' spin on one Mn, it has 4 As at 2.47 to 2.68 Å and 1 Ga at 2.61 Å, and one Ga atom has moved 2.3 Å away from it.", "In DD-RSH-CAM some of the charge is in a band at a charge of +5 and +4, so those are left out.", "The defect's own relaxation in DD-RSH-CAM gained 0.02 eV at +2, 0.08 eV at +1, 0.10 eV at 0, 0.43 eV at −1, 0.35 eV at −2 and 0.36 eV at −3.", "The following capture's numbers are only for information, and aren't settled, since one of its two states isn't counted as stable. At a charge of +1 the defect can capture an electron from the conduction-band bottom, which frees 1.16 eV. Of that relaxation, 0.03 eV is the correction for the cell's size, mostly for the ions' polarisation beyond it. The motion and its forces are only those within the cell. An atom moves by 1.5 Å or more, even to the nearest copy of the final structure. Any error in DD-RSH-CAM's gap passes into these energies. So this capture's relaxation may include a step from one well to another, which one pair of parabolas doesn't describe, and no phonon energy, Huang–Rhys factor, barrier or width is given. This capture is at the level (+1/0), 0.85 eV above the valence-band top and 1.16 eV below the conduction-band bottom. That isn't among the levels above, since the state at a charge of +1 misses being stable by 0.39 eV where it comes nearest. In that state, with four unpaired electrons and 89% of the atoms' spin on one Mn, it has 4 As at 2.50 to 2.69 Å, 3 Ga at 2.55 to 3.01 Å and 2 Al at 3.01 Å. The guest has a host atom's site at a charge of 0 but not at +1, so the zero-phonon line and any relaxation energy include that rearrangement, which a capture may not bring about.", "Where Mn has a partly filled d or f shell, its levels are less sure, since its starting structures and spins come mostly from semilocal functionals, and a hybrid too can misplace such a shell.", "At a charge of 0 it has in effect taken one Ga's site in the first supercell, so the atom without a site is the host's."]}, "run_times": ["HSE06 single point, with a search for lower states, in our DFT code (48 atoms): 235 s on 8 vCPUs (Intel Xeon).", "HSE06 relaxation, with a search for lower states, in our DFT code, 12 runs (48 to 49 atoms): 103 to 3,034 s each on 8 vCPUs (AMD EPYC, Intel Xeon).", "HSE06 band edges of the host in our DFT code, 2 runs (4 atoms): 6 to 10 s each on 16 vCPUs (AMD EPYC, Intel Xeon).", "HSE06 relaxation of the host's own cell in our DFT code (4 atoms): 9 s on 8 vCPUs (AMD EPYC).", "DD-RSH-CAM single point, with a search for lower states, in our DFT code (48 atoms): 261 s on 8 vCPUs (AMD EPYC).", "DD-RSH-CAM relaxation, with a search for lower states, in our DFT code, 14 runs (48 to 49 atoms): 252 to 3,189 s each on 8 vCPUs (AMD EPYC, Intel Xeon).", "DD-RSH-CAM band edges of the host in our DFT code, 2 runs (4 atoms): 14 to 33 s each on 16 vCPUs (AMD EPYC, Intel Xeon).", "DD-RSH-CAM relaxation of the host's own cell in our DFT code (4 atoms): 11 s on 8 vCPUs (AMD EPYC).", "HSE06 relaxation, with a search for lower states, in our DFT code, 3 runs (49 atoms): 18 to 22 s each on one H100.", "HSE06 single point, with a search for lower states, in our DFT code (49 atoms): 13 s on one H100.", "DD-RSH-CAM relaxation, with a search for lower states, in our DFT code, 3 runs (49 atoms): 28 to 31 s each on one H100.", "DD-RSH-CAM single point, with a search for lower states, in our DFT code (49 atoms): 23 s on one H100.", "HSE06 single point of a reference in our DFT code (29 atoms): 716 s on 8 vCPUs (AMD EPYC).", "r²SCAN single point, with a search for lower states, in our DFT code, 5 runs (48 to 49 atoms): 116 to 273 s each on 8 vCPUs (AMD EPYC 9755, Intel Xeon).", "r²SCAN single point of a reference in our DFT code (29 atoms): 75 s on 8 vCPUs (AMD EPYC)."]}